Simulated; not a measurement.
{"formula": "VB3", "space_group": "C2/m", "property": "electron–phonon coupling and superconductivity", "method": {"name": "Harmonic phonons and their coupling to the electrons by linear response in r²SCAN, without spin–orbit coupling, and then the isotropic Eliashberg equations, with an assumed μ* of 0.13, the conventional value (arXiv:cond-mat/9604124), which we take at the phonons' root mean square energy", "program": "dft", "known_error": "In our tests on 39 superconductors it gave 0.3 to 5.5 times the measured transition temperature, and typically 1.3 times, on 20 its λ was typically 1.5 times the value inferred from experiment, and a few metals that hardly superconduct, or don't, got transitions of up to 12 K."}, "notes": ["The mesh of phonons stands for a supercell 11 Å wide. The electrons' smearing of 0.4 eV, with which the phonons were calculated, can hide a weak charge-density wave. For the sums over the Fermi surface, the phonons and their coupling were interpolated onto a much denser mesh.", "A transition temperature of zero means that none was found down to 0.1 K."], "caution": "Some of these results are doubtful; see the notes after them.", "structure": {"cell": {"a": 7.586, "b": 2.942, "c": 5.89, "beta": 110.31}, "sites": [["V", "4i", 0.1914, 0, 0.1668], ["B", "4i", 0.0554, 0, 0.7162], ["B", "4i", 0.19, 0, 0.5257], ["B", "4i", 0.462, 0, 0.1229]], "relaxed_in": "r²SCAN", "starting_structure": "a calculated one from the Open Quantum Materials Database"}, "values": {"electron_phonon_coupling_lambda": 0.21, "lambda_by_the_element_that_moves": {"V": 0.08, "B": 0.14}, "three_lowest_branches_share_of_lambda_percent": 21, "most_strongly_coupled_share_of_the_zone_that_gives_half_of_lambda_percent": 29, "superconducting_temperature_K": 0.0, "superconducting_temperature_at_other_mu_star_K": {"0.10": 0, "0.16": 0}, "superconducting_temperature_anisotropic_K": 0.0, "sommerfeld_coefficient_with_phonon_enhancement_mJ_per_K2_per_mol_of_formula_units": 2.2, "states_of_both_spins_at_fermi_level_per_eV_per_atom": 0.19, "plasma_energy_eV": 3.1, "root_mean_square_fermi_speed_1e6_m_per_s": 0.38, "coupling_weighted_logarithmic_mean_phonon_energy_meV": 54, "coupling_weighted_root_mean_square_phonon_energy_meV": 64, "lambda_times_mean_square_phonon_energy_meV2": 880, "phonon_energy_below_which_half_of_lambda_lies_meV": 54, "highest_phonon_energy_meV": 110}, "ground_state": {"method": "r²SCAN", "program": "dft", "energy_above_hull_meV_per_atom": 35, "magnetic_order": "none"}, "notes_on_the_results": {"notes": ["The density of states is averaged over much less than 0.1 eV, and a mean over that range differs from it.", "With an eighth of the points on the mesh for the Fermi surface, λ comes out within 1%. The density of states on the mesh for the Fermi surface is 6% above the converged one, so λ is probably about as much too high. The figure that is given for the states at the Fermi level is the converged one, and not the mesh's. The phonons' own mesh wasn't refined. The phonons were calculated directly at none of the wavevectors that would double the primitive cell, so an instability there could be missed."]}, "run_times": {"this_property": ["r²SCAN single point (8 atoms, 144 k-points): 3 s on 4 vCPUs (Intel Xeon 6975P-C).", "r²SCAN single point (8 atoms, 1,512 k-points): 6 s on 16 vCPUs (AMD EPYC).", "r²SCAN relaxation (8 atoms, 750 k-points, 4 steps): 23 s on 4 vCPUs (Intel Xeon Platinum 8259CL).", "r²SCAN DFPT electron–phonon coupling with its ground state, Boltzmann resistivity and Eliashberg equations (8 atoms, 675 k-points, 25-point q-mesh, 12,800-point fine k- and q-mesh): 1.9 h on 60 vCPUs (Intel Xeon).", "Together these used 112 vCPU-hours."]}}